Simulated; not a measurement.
{"molecule": "NbCl5(AsH3)", "what": "The cross section and rate for the ionisation of (arsine)pentachloroniobium by electrons, with its polarisability, in the gas", "formula": "H3AsCl5Nb", "ligands": {"AsH3": "arsine"}, "about": "Each species is calculated as one molecule in vacuum, in its lowest form found. Molecules are chosen to fill series, and some have never been made.", "series": ["The ions of MCl5(AsH3), in the gas", "The ions of NbCl5L (L neutral), in the gas"], "method": {"structure": "The lowest form found of the neutral, a singlet, from starts that the learned potential OrbMol-v2 proposed. It was relaxed in ωB97X-D3(BJ), in PySCF.", "cross_section": "The binary-encounter-Bethe (BEB) model of Kim and Rudd (Phys. Rev. A 50, 3954), a formula with no fitted constant, on the binding and kinetic energies of Hartree–Fock orbitals from PySCF 2.15.1. Those are in def2-TZVP. The level with the largest share (94%) of the orbital that ωB97X-D3(BJ)'s ion lacks is moved to ωB97M-V's vertical ionisation energy, as is any that lies above that, and the others keep Hartree–Fock's energies, which are often too deep. The rates depend strongly on those levels, so they're rougher than the peak. It's the total over all the ions that a collision gives, but leaves out excitation followed by autoionisation. Orbitals of like energies are listed together. Atoms beyond Ne have that basis uncontracted, and SBKJC core potentials, after Huo and Kim (Chem. Phys. Lett. 319, 576). Ionisation from those cores is left out.", "on_G₀W₀'s_levels": "The same sum, on ωB97X-D3(BJ)'s orbitals in that basis, with their binding energies from PySCF's G₀W₀ (density-fitted, by analytic continuation), and with no level moved. Each estimates a band of the photoelectron spectrum, without spin–orbit coupling, though beyond about 20 eV a real band often breaks up into satellites. Levels that DFT puts deeper than 40 eV only keep DFT's energies, and are marked so. A level's make-up is Löwdin's, in the free atoms' orbitals.", "dipole_and_polarisability": "ωB97M-V without its VV10 term, in PySCF, with all electrons in x2c-TZVPPall and diffuse functions. The polarisability is the electronic part alone, from the dipole in small static fields."}, "checks_against_measurements": ["On 1 measured peak cross section of a transition metal's compound, BEB on Hartree–Fock's levels is off by 0.30 Å² (2.0%), but that is too few to judge. BEB on G₀W₀'s levels is off by 9.7%.", "The rates, and the cross sections away from the peak, aren't checked.", "On 23 measured first photoelectron bands of transition metals' compounds (mostly closed shells), G₀W₀ is off by a mean of 0.25 eV (2.6%) and at most 0.7 eV, which passes the limit of 5% that was set beforehand. Their deeper levels aren't checked.", "On 16 measured polarisabilities (of hydrides, halides, three metallocenes and OsO4), ωB97M-V is off by a mean of 0.31 Å³ (3.6%), which passes the limit of 6% that was set beforehand, as do its trends. It had no case like this one, so this counts as unchecked."], "vertical_ionisation_energy_eV": {"ωB97M-V": 10.31, "PBE0-D3(BJ)": 10.04, "r²SCAN-D4": 9.87, "B2GP-PLYP-D3(BJ)": 10.19, "CCSD(T)": 10.32}, "Hartree–Fock_orbitals_[binding_eV,kinetic_eV,electrons]": [[11.2, 22.1, 2, "moved to the ionisation energy"], [11.7, 26.2, 2], [12.5, 24.7, 10], [14.0, 24.2, 4], [14.4, 21.4, 6], [15.0, 20.9, 2], [15.7, 15.9, 2], [15.7, 18.3, 2], [15.7, 27.1, 4], [15.8, 20.8, 2], [24.7, 10.2, 2], [29.5, 16.1, 8], [30.2, 14.2, 2], [50.9, 45.8, 6], [80.7, 31.4, 2]], "BEB_cross_section_Å²": {"12 eV": 0.285, "15 eV": 2.4, "20 eV": 8.34, "30 eV": 16.1, "50 eV": 22.2, "70 eV": 23.2, "100 eV": 22.3, "200 eV": 17.3, "500 eV": 9.97, "1000 eV": 5.99}, "its_peak": {"eV": 70, "Å²": 23.2}, "BEB_rate_coefficient_for_Maxwellian_electrons_m³_per_s": {"kT = 2 eV": {"value": 3.5e-16, "with_the_methods'_highest_and_lowest_ionisation_energies": [3.5e-16, 3.9e-16]}, "kT = 3 eV": {"value": 3.6e-15, "with_the_methods'_highest_and_lowest_ionisation_energies": [3.6e-15, 3.8e-15]}, "kT = 5 eV": {"value": 2.8e-14, "with_the_methods'_highest_and_lowest_ionisation_energies": [2.8e-14, 2.9e-14]}, "kT = 10 eV": {"value": 1.6e-13, "with_the_methods'_highest_and_lowest_ionisation_energies": [1.6e-13, 1.6e-13]}}, "on_G₀W₀'s_levels": {"G₀W₀_levels_[binding_eV,kinetic_eV,electrons,make-up]": [[10.5, 22.5, 2, "54% Cl 3p, 29% As 4p"], [10.7, 26.5, 2, "100% Cl 3p"], [11.4, 24.9, 10, "98% Cl 3p"], [12.7, 24.3, 4, "94% Cl 3p"], [13.1, 22.1, 6, "65% Cl 3p"], [13.6, 21.8, 2, "73% Cl 3p, 26% Nb 4d"], [14.0, 25.9, 2, "77% Cl 3p"], [14.0, 29.2, 2, "64% Cl 3p, 28% Nb 4d"], [14.2, 23.1, 2, "52% Cl 3p"], [14.6, 16.3, 4, "37% As 4p, 34% H 1s"], [22.1, 10.4, 2, "61% As 4s, 32% H 1s"], [24.7, 16.2, 8, "92% Cl 3s"], [25.2, 14.3, 2, "80% Cl 3s"], [45.2, 45.5, 6, "98% Nb 4p", "DFT's"], [70.6, 31.4, 2, "97% Nb 4s", "DFT's"]], "BEB_cross_section_Å²": {"12 eV": 0.703, "15 eV": 4.36, "20 eV": 11.4, "30 eV": 20.2, "50 eV": 26.5, "70 eV": 27.3, "100 eV": 25.9, "200 eV": 19.8, "500 eV": 11.2, "1000 eV": 6.72}, "its_peak": {"eV": 66, "Å²": 27.4}, "BEB_rate_coefficient_for_Maxwellian_electrons_m³_per_s": {"kT = 2 eV": 6e-16, "kT = 3 eV": 5.6e-15, "kT = 5 eV": 3.9e-14, "kT = 10 eV": 2e-13}, "agreement": "Its first level, at 10.47 eV, is 1% above ωB97M-V's vertical ionisation energy without its spin–orbit shift. Its peak is 18% above that on Hartree–Fock's levels, and its rate at kT = 3 eV is 54% above theirs."}, "in_ωB97M-V": {"dipole_moment_D": 3.29, "mean_polarisability_Å³": 23.1}, "atoms_in_ωB97X-D3(BJ)_Å": "Nb 0.000 0.000 0.000; Cl 1.856 1.327 0.456; Cl 1.450 -1.710 -0.586; Cl -1.661 -1.091 -1.178; Cl -0.507 -0.644 2.103; Cl -1.276 1.931 -0.120; As 0.717 0.865 -2.489; H -0.090 0.456 -3.686; H 2.091 0.498 -2.960; H 0.755 2.349 -2.691", "run_times": ["ωB97X-D3(BJ) relaxations of a neutral species, with its vibrations, and its single points in four functionals and with spin–orbit coupling, and its ions at that structure, its Hartree–Fock orbitals and its dipole in small fields, in PySCF (10 atoms): 2,451 s on 8 vCPUs (AMD EPYC).", "ωB97X-D3(BJ) single points of a neutral and its cation, with the neutral's Hartree–Fock orbitals and G0W0 levels, in PySCF (10 atoms): 277 s on 8 vCPUs (AMD EPYC)."]}